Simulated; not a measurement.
{"formula": "FeScIn2O6", "space_group": "R3", "property": "band gap and magnetic moments under pressure", "method": {"name": "r²SCAN+U (U = 2.5 eV on Fe), from cells of slightly less and more volume with the shape and atoms relaxed, at 0 K", "program": "dft", "known_error": "In our tests of r²SCAN on nine mostly stiff crystals without moments, the gap's dE/d ln V was on average 1.0 eV from the measured one and its dE/dP 7 meV per GPa, though a soft crystal's error per GPa can be many times that, and those tests say nothing of a magnet's slopes."}, "notes": ["The remaining notes are on the crystal's structure and ground state.", "In our tests on oxides, the gap in r²SCAN with a U missed measured ones by 0.5 eV on average, and was about as often too wide as too narrow.", "r²SCAN+U can choose the wrong magnetic order, or give one to a crystal that really has none."], "caution": "Some of these results are doubtful; see the notes after them.", "structure": {"cell": {"a": 5.354, "c": 14.276}, "sites": [["Fe", "3a", 0, 0, 0], ["Sc", "3a", 0, 0, 0.4984], ["In", "3a", 0, 0, 0.2136], ["In", "3a", 0, 0, 0.7123], ["O", "9b", 0.0159, 0.3768, 0.2695], ["O", "9b", 0.0183, 0.7146, 0.1005]], "relaxed_in": "r²SCAN+U (U = 2.5 eV on Fe)", "starting_structure": "a calculated one from the Alexandria database"}, "values": {"gap_slope_with_pressure_meV_per_GPa": null, "gap_slope_with_log_volume_eV": null, "least_direct_gap_slope_with_log_volume_eV": -0.75, "log_moment_slope_with_log_volume": 0.03, "hydrostatic_bulk_modulus_GPa": 183}, "ground_state": {"method": "r²SCAN+U", "program": "dft", "energy_above_hull_meV_per_atom": 55, "band_gap_eV": 2.89, "magnetic_order": "antiferromagnetic"}, "notes_on_the_results": {"notes": ["With 2% less and more volume (steps of 0.02 in ln V), and the shape and atoms relaxed, in the same magnetic order, the pressure changes by +3.80 and −3.51 GPa, which is a bulk modulus of 183 GPa. Each 1% of volume changes a by 0.26% and c by 0.48%.", "The r²SCAN+U gap changes by +22 meV when squeezed and by −33 meV when stretched. Those make no single slope. The squeezed side alone gives a dE/d ln V of −1.09 eV and the stretched side −1.64, and neither counts as a result.", "The least direct gap changes by +13 meV when squeezed and by −18 meV when stretched, so its dE/d ln V is −0.75 eV and its dE/dP is 4.1 meV per GPa.", "The integral of the spin density's size, which is 0.50 μB per atom, changes by −0.07% when squeezed and by +0.07% when stretched, so d ln m/d ln V is 0.03.", "A slope of under 1 eV in the volume is within the method's error, so even its sign is unsure."]}, "run_times": {"this_property": ["r²SCAN+U relaxation in a fixed cell, 9 runs (20 atoms, 168 k-points, spin-polarised): from 42 s (2 steps) to 77 s (5 steps) on 16 vCPUs (AMD EPYC), summing to 9.1 min.", "r²SCAN+U single point with band energies, 3 runs (20 atoms, 168 k-points, bands at 97 k-points, spin-polarised): 41 to 46 s each on 16 vCPUs (AMD EPYC), summing to 2.2 min.", "Together these used 3.0 vCPU-hours."]}}